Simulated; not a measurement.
{"material": "Pm-3m LaCd(111) on R-3m PtCoO₂(0001)", "family": "joints between two conductors", "design": {"substrate": "PtCoO2", "film": "LaCd", "fit": 1}, "method": "One abrupt interface between two stoichiometric slabs in vacuum, at 0 K, with the film strained to the substrate. Indices are on the axes of each space group's standard setting. Each crystal was relaxed beforehand in r²SCAN+rVV10 in VASP. The learned potential PET-MAD ranked its faces and endings, and with D3 chose the arrangement, and but for magnetic metals and some other magnets set the film's thinning and inner displacements and each slab's far face, which DFT holds as they are. r²SCAN+rVV10 in our DFT code (PAW, 480 eV, dipole correction) relaxed up to 6 Å on each side of the interface, and the same atoms of each slab alone, for up to three pairs of endings. The values are those of the pair with the highest work of separation less the cost of its two cuts, which is the potential's less what the bare slabs gain in DFT.", "check_against_measurements": {"summary": "The works were compared with published values for 30 pairs. The 6 pairs of solid elements, whose values rest on estimated surface energies, were 0.27 J/m² off (root mean square), but the 24 of a metal on a carbide, nitride or boride, mostly measured as liquid drops and then raised by 28% (the median by which the solid metals' calculated surface energies exceed their liquids' measured surface tensions), were 1.3 J/m² too high on average, and their differences hardly beat predicting none (1.15 against 1.26 J/m²). The work functions of 41 faces, nearly all of elements, were 0.31 eV off, and 0.11 eV too low on average. Works between other compounds, and the distance, are unchecked. About a fifth of the library was added after this comparison: most of its magnets, ordered alloys and semimetals, every crystal of over 24 atoms, and those with Pr, Nd or a noble gas.", "properties": {"work of separation": {"bar": "missed, with an error in a change of 1.18 J/m², against a bar of 0.45 and 1.44 for predicting no change", "least_change_taken_as_resolved": "1.45 J/m²"}, "contact potential": {"bar": "missed, with an error in a change of 0.41 eV, against a bar of 0.30 and 0.82 for predicting no change", "least_change_taken_as_resolved": "0.45 eV"}}}, "warnings": ["Nothing tests how far the two crystals would react in time, or whether this interface could be grown. Other faces, endings or oxygen contents can give very different values."], "caution": "Some of these results are doubtful; see the notes after them.", "substrate": {"formula": "PtCoO2", "space_group": "R-3m", "lattice_lengths_A": [2.815, 2.815, 17.819], "face": "(0001)", "cells_in_the_ending": 1, "outer_planes_before_relaxing": "Pt, O at 2.0 Å, Co at 3.0 Å", "on_the_relaxed_bare_face": "each element's outermost atom lies at a depth of 0.0 Å for Pt, 2.0 Å for O and 3.0 Å for Co", "bare_work_function_eV": 5.27}, "film": {"formula": "LaCd", "space_group": "Pm-3m", "lattice_lengths_A": [3.905, 3.905, 3.905], "face": "(111)", "cells_in_the_ending": 1, "outer_planes_before_relaxing": "La, Cd at 1.1 Å, La at 2.3 Å", "on_the_relaxed_bare_face": "each element's outermost atom lies at a depth of 0.0 Å for La and 0.9 Å for Cd", "note": "The lattice lengths are the unstrained crystal's, and the bare levels the strained film's.", "bare_work_function_eV": 2.54}, "fit": "1 cell of LaCd(111) on 4 of PtCoO₂(0001), with [1-10] along [1-210], in 27.5 Å² and 44 atoms; the film is strained by +1.9% and +1.9% in the plane and −1.4% along its normal", "values": {"work_of_separation_J_per_m2": 4.79, "shortest_distance_across_A": 2.69, "contact_potential_eV": -2.73}, "standard_errors": {}, "definitions": {"work_of_separation_J_per_m2": "The energy to part the interface into two relaxed slabs, with the film still strained.", "shortest_distance_across_A": "The shortest distance between an atom of the substrate and one of the film.", "contact_potential_eV": "The film's work function less the substrate's, on the bare faces that join."}, "search": ["the learned potential PET-MAD, with D3's dispersion, relaxed 64 placings of 4 pairs of endings, and has a work of separation of 4.47 J/m² for this one", "PtCoO₂ ends, before relaxing and in one cell of its face, in Pt, O at 2.0 Å, Co at 3.0 Å", "LaCd ends, before relaxing and in one cell of its face, in La, Cd at 1.1 Å, La at 2.3 Å"], "other_endings": ["in the same DFT with LaCd ending in Cd, La at 1.1 Å, Cd at 2.3 Å, which ranks 0.43 J/m² behind: contact potential −1.79 eV and work of separation 4.36 J/m², with a bare work function of 3.48 eV for LaCd and Cd–Pt nearest across (its joined cell's furthest atom, of Cd, moved 0.81 Å)", "in the same DFT with PtCoO₂ ending in O, Co at 1.0 Å, O at 1.9 Å, which ranks 0.49 J/m² behind: contact potential −5.35 eV and work of separation 4.30 J/m², with a bare work function of 7.89 eV for PtCoO₂ and La–O nearest across (its joined cell's furthest atom, of La, moved 0.31 Å)"], "bonding": "shortest distance across 2.69 Å (La–Pt, the film's atom first); contacts within 1.17 times their covalent radii and 0.7 Å of both atoms' shortest: La–Pt 14.6 per nm² at 2.69–2.80 Å, Cd–Pt 10.9 per nm² at 2.77–2.78 Å", "structure": {"cell_A": [[5.631, 0.0, 0.0], [-2.815, 4.876, 0.0], [0.0, 0.0, 38.4]], "symbols": "O Co O Pt O Co O Pt O Co O Pt O Co O Pt O Co O Pt O Co O Pt O Co O Pt O Co O Pt Cd La Cd La Cd La Cd La Cd La Cd La", "substrate_atoms": 32, "positions_from_the_learned_potential_A": [[1.41, 0.81, 7.52], [0.0, 1.62, 8.39], [-1.41, 2.44, 9.39], [4.22, 2.44, 11.36], [-1.41, 2.44, 13.35], [1.41, 0.82, 14.31], [0.01, 1.62, 15.26], [-0.04, 1.65, 17.45], [0.0, 3.25, 7.52], [-1.41, 4.06, 8.39], [-2.81, 4.87, 9.39], [2.82, 4.88, 11.36], [0.0, 0.0, 13.35], [0.01, 3.26, 14.32], [-1.41, 4.08, 15.26], [-1.42, 4.03, 17.45], [4.23, 0.81, 7.52], [2.82, 1.62, 8.39], [1.41, 2.44, 9.39], [1.41, 2.44, 11.36], [1.41, 2.44, 13.35], [4.22, 0.81, 14.32], [2.81, 1.62, 15.26], [2.84, 1.65, 17.45], [2.82, 3.25, 7.52], [1.41, 4.06, 8.39], [0.0, 4.87, 9.39], [-0.0, 4.88, 11.36], [2.81, 0.0, 13.35], [2.8, 3.26, 14.32], [1.41, 4.07, 15.25], [1.4, 4.07, 18.04], [1.4, 4.07, 30.88], [4.21, 2.44, 29.99], [1.39, 0.82, 29.12], [1.39, 4.07, 27.77], [4.21, 2.45, 26.74], [1.4, 0.82, 25.65], [1.4, 4.07, 24.54], [-1.41, 2.45, 23.19], [1.41, 0.83, 22.62], [1.41, 4.08, 20.82], [-1.41, 2.45, 19.74], [1.4, 0.82, 19.56]], "relaxed_positions_A": [[1.41, 0.81, 7.52], [0.0, 1.62, 8.39], [-1.41, 2.44, 9.39], [4.22, 2.44, 11.36], [-1.41, 2.44, 13.36], [1.41, 0.81, 14.32], [0.0, 1.62, 15.27], [-0.04, 1.65, 17.44], [0.0, 3.25, 7.52], [-1.41, 4.06, 8.39], [-2.81, 4.87, 9.39], [2.82, 4.88, 11.36], [-0.0, -0.0, 13.36], [0.01, 3.26, 14.33], [-1.41, 4.07, 15.28], [-1.42, 4.02, 17.45], [4.23, 0.81, 7.52], [2.82, 1.62, 8.39], [1.41, 2.44, 9.39], [1.41, 2.44, 11.36], [1.41, 2.44, 13.36], [4.22, 0.8, 14.33], [2.81, 1.62, 15.28], [2.85, 1.66, 17.45], [2.82, 3.25, 7.52], [1.41, 4.06, 8.39], [0.0, 4.87, 9.39], [-0.0, 4.88, 11.36], [2.81, -0.0, 13.36], [2.8, 3.26, 14.33], [1.41, 4.06, 15.29], [1.4, 4.07, 17.95], [1.41, 4.07, 30.91], [4.22, 2.44, 30.03], [1.4, 0.82, 29.16], [1.4, 4.07, 27.81], [4.22, 2.45, 26.78], [1.41, 0.82, 25.68], [1.41, 4.07, 24.57], [-1.41, 2.44, 23.23], [1.41, 0.82, 22.63], [1.41, 4.07, 20.75], [-1.41, 2.44, 19.73], [1.41, 0.82, 19.55]], "largest_force_eV_per_A": 0.055}, "notes_on_the_results": {"warnings": ["The crystals have begun to react or mix, and the values include that. These atoms have lost at least half of their shortest bonds to their own crystal, and are bonded to the other: 1 Pt of PtCoO₂ (from O to La)."]}, "run_times": ["structure search with the learned potential PET-MAD and D3 (44 atoms): 187 s on 16 vCPUs (AMD EPYC).", "r²SCAN+rVV10 relaxation of a slab in our DFT code, 7 runs (12 to 44 atoms): 34 to 130 s each on 16 vCPUs (AMD EPYC).", "r²SCAN+rVV10 single point of a slab in our DFT code, 7 runs (12 to 44 atoms): 24 to 138 s each on 16 vCPUs (AMD EPYC, Intel Xeon)."]}